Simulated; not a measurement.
{"formula": "Ag6Au5Bi", "space_group": "Cmmm", "property": "relaxed structure and formation energy", "method": {"name": "r²SCAN", "program": "our DFT code", "known_error": "On alloys and other crystals with few anions or none in our tests, it missed measured formation enthalpies by 0.05 eV per atom and volumes by 1.5% on average. Its competing phases and elements may have used any of our builds. Put on one zero, their energies agreed within 0.13 meV per atom in nine of ten, but about one magnetic run in fifty ended in another state."}, "notes": ["A learned potential took the relaxation's first steps, and DFT finished it. No distortion of lower symmetry was looked for, except any that an order of spins or orbitals brings, so the crystal may be unstable against one.", "The values with spin–orbit coupling rest on a further run, with no atom moved. All the others leave it out. In our tests on six compounds, our DFT code and VASP differed by 0.01 eV per atom on average in the coupling's effect on the formation energy.", "The hull is built from a list of measured and predicted phases of these elements, in the same method. Most of those were relaxed by a learned potential and then loosely by DFT, which in a few left the potential's cell as it was.", "In our tests the cohesive energies of 22 transition metals missed by 0.4 eV per atom on average, and a compound carries its elements' errors in proportion.", "Without spin–orbit coupling, which lowers free atoms of Tl, Pb, Bi and Po, the cohesive energy is too high.", "The states at the Fermi level are averaged over about 0.1 eV.", "A label such as Ag1 counts that element's sites, in the structure's order.", "The formation energy is relative to fcc Ag, fcc Au and rhombohedral Bi.", "Our list of phases has no other structure of this formula, so none was compared."], "values": {"formation_energy_eV_per_atom": -0.018, "energy_above_hull_meV_per_atom": 51, "cohesive_energy_eV_per_atom": 3.07, "band_gap_eV": 0.0, "states_at_fermi_level_per_eV_per_atom": 0.28, "unenhanced_sommerfeld_coefficient_mJ_per_K2_per_mol_of_atoms": 0.67, "density_g_per_cm3": 13.86, "volume_Å3_per_atom": 18.39, "magnetic_order": "none", "formation_energy_with_spin_orbit_eV_per_atom": -0.005, "band_gap_with_spin_orbit_eV": 0.0, "states_at_fermi_level_with_spin_orbit_per_eV_per_atom": 0.31, "dimensions_of_bonding": 3, "is_polar": false, "nearest_neighbours_Å": {"Au–Au": 2.82, "Ag–Au": 2.87, "Ag–Ag": 2.88, "Au–Bi": 3.0}, "neighbours": {"Ag1": "6 Au (2 at 2.87, 2 at 2.90 and 2 at 3.14 Å), 4 Ag at 2.97 Å and 2 Bi at 3.06 Å [cuboctahedron]", "Ag2": "4 Ag (2 at 2.88 and 2 at 2.97 Å), 7 Au at 2.90 to 3.02 Å and 1 Bi at 3.07 Å [cuboctahedron]", "Au1": "8 Ag (4 at 2.87 and 4 at 2.96 Å) and 4 Au at 2.94 Å [cuboctahedron]", "Au2": "8 Ag (4 at 2.90 and 4 at 2.91 Å) and 4 Au (2 at 2.93 and 2 at 2.94 Å) [cuboctahedron]", "Au3": "2 Au at 2.82 Å, 8 Ag (2 at 2.96, 4 at 3.02 and 2 at 3.14 Å) and 2 Bi at 3.00 Å [cuboctahedron]", "Bi": "4 Au at 3.00 Å and 8 Ag (4 at 3.06 and 4 at 3.07 Å) [cuboctahedron]"}, "lowest_mixture_of_other_formulas": [{"formula": "Ag4Au3", "space_group": "Immm", "share_of_atoms": 0.583, "formation_energy_eV_per_atom": -0.074, "structure_is_from": "Alexandria"}, {"formula": "AgAu", "space_group": "P4/mmm", "share_of_atoms": 0.333, "formation_energy_eV_per_atom": -0.079, "structure_is_by_analogy": true}, {"formula": "Bi", "share_of_atoms": 0.083}], "energy_above_that_mixture_meV_per_atom": 51}, "structure": {"cell": {"a": 4.12, "b": 12.582, "c": 8.511}, "sites": [["Ag", "4k", 0, 0, 0.2341], ["Ag", "8n", 0, 0.3302, 0.2411], ["Au", "2b", 0.5, 0, 0], ["Au", "4i", 0, 0.1672, 0], ["Au", "4j", 0, 0.1735, 0.5], ["Bi", "2c", 0.5, 0, 0.5]], "relaxed_in": "r²SCAN", "before_relaxation": {"source": "a calculated one from the Alexandria database", "space_group": "Cmmm", "cell": {"a": 4.211, "b": 12.627, "c": 8.548}, "sites": [["Ag", "4k", 0, 0, 0.2357], ["Ag", "8n", 0, 0.3306, 0.2413], ["Au", "2b", 0.5, 0, 0], ["Au", "4i", 0, 0.1673, 0], ["Au", "4j", 0, 0.1734, 0.5], ["Bi", "2c", 0.5, 0, 0.5]]}}, "notes_on_the_results": {"notes": ["No lower state came from starting with parallel spins."]}, "run_times": {"relaxation_and_ground_state": ["The learned potential PET-MAD, first guess at the structure, which DFT may not use (12 atoms): 12 s on 4 vCPUs (AMD EPYC).", "Our DFT code, r²SCAN single point, 5 runs (12 atoms): from 13 s (144 k-points, light settings) to 32 s (384 k-points) on 4 vCPUs (AMD EPYC), summing to 1.9 min.", "Our DFT code, r²SCAN relaxation, 2 runs (12 atoms): 17 s (162 k-points, 7 steps) and 20 s (384 k-points, 5 steps) on 16 vCPUs (AMD EPYC).", "Our DFT code, r²SCAN single point with band energies (12 atoms, 240 k-points, bands at 187 k-points): 17 s on 16 vCPUs (AMD EPYC).", "Our DFT code, r²SCAN single point with density of states (12 atoms, 96 k-points, 768-point k-mesh for the density of states): 30 s on 16 vCPUs (Intel Xeon).", "Our DFT code, r²SCAN+SOC single point with density of states (12 atoms, 96 k-points, 768-point k-mesh for the density of states): 42 s on 16 vCPUs (AMD EPYC).", "Together these used 42 vCPU-minutes."]}}